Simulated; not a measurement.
{"formula": "SrGaWO5", "space_group": "C2/c", "property": "magnetic ordering temperature, exchange couplings and magnons", "method": {"name": "r²SCAN+U (U = 3 eV on W) fit to collinear orders' energies, with a classical Monte Carlo", "program": "The DFT code and UppASD 6.0.2", "known_error": "On oxides and fluorides with a U it was mostly too low, and came within a quarter of the measured ordering temperature for 7 of 9 in our first test but only 1 of 11 in a second, where it gave 0.1 to 2 times the measured one, and it was far too high for a ferromagnetic iodide."}, "notes": ["The couplings are from the energies of collinear orders, with the relaxed crystal held. 16 runs were made, in cells of up to 32 atoms. The k-meshes have 24 to 45 points.", "The magnons are from linear spin-wave theory without anisotropy.", "The Curie–Weiss temperature is much rougher than an ordering temperature, and can have the wrong sign where couplings compete.", "A coupling's neighbours are the number of such pairs that an atom of its first site has, on average.", "With the same couplings, quantum spins S would have mean-field and Curie–Weiss temperatures (S + 1)/S times as large as these classical ones.", "With a U the couplings and magnons may still be too strong. Classical spins order too low, which can hide that in the temperature.", "The values leave out spin–orbit coupling.", "The remaining notes are on the crystal's structure and ground state.", "The gap in r²SCAN+U may be too narrow, but a U on Mo or W can also open a gap in a crystal that is really a metal.", "The magnetic orders were compared without spin–orbit coupling, which is strong on W, and can change which is lowest.", "r²SCAN+U can choose the wrong magnetic order, or give one to a crystal that really has none.", "A U can give moments to a compound with one d electron that really has none, as it does the metal SrVO₃, and VO₂, whose ions really pair."], "caution": "The crystal's structure or ground state is in some doubt; see the notes after the results.", "values": {"neel_temperature_K": 25, "mean_field_temperature_K": 75, "curie_weiss_temperature_K": 63, "model_keeps_the_order": true, "magnon_bandwidth_meV": 78, "fastest_magnon_speed_km_per_s": 5.5, "slowest_magnon_speed_km_per_s": 1.5, "mean_spins_with_what_they_induce_μB": {"W": 1.0}, "chief_couplings": [{"pair": "W–W", "distance_Å": 3.76, "neighbours": 2, "spins": "parallel", "J_meV": 9.4}, {"pair": "W–W", "distance_Å": 5.76, "neighbours": 2, "spins": "opposed", "J_meV": -0.25}, {"pair": "W–W", "distance_Å": 6.04, "neighbours": 4, "spins": "opposed", "J_meV": -0.26}, {"pair": "W–W", "distance_Å": 7.52, "neighbours": 2, "spins": "parallel", "J_meV": -0.5}]}, "structure": {"cell": {"a": 6.904, "b": 9.228, "c": 7.52, "beta": 114.71}, "sites": [["Sr", "4e", 0, 0.3258, 0.25], ["Ga", "4e", 0, 0.6898, 0.25], ["W", "4a", 0, 0, 0], ["O", "4e", 0, 0.0573, 0.25], ["O", "8f", 0.0937, 0.2046, 0.5949], ["O", "8f", 0.2046, 0.4408, 0.9053]], "relaxed_in": "r²SCAN+U (U = 3 eV on W)", "starting_structure": "a calculated one from the Alexandria database"}, "ground_state": {"method": "r²SCAN+U", "program": "dft", "energy_above_hull_meV_per_atom": 64, "magnetic_order": "antiferromagnetic"}, "notes_on_the_results": {"notes": ["They are fitted to E = −Σ J e·e over pairs of unit vectors, so a positive J favours parallel spins. There are 7 couplings, out to 7.5 Å, which take in those of longer bonds. Of the couplings, 3 are too small to tell from none, and taken as none. The fit misses the energies by 0.13 meV per spin, where those energies span 20 meV per spin.", "All of one atom's couplings add up to: W +19.3 meV. In such a sum each counts as positive where it favours this order. In the model, parallel spins lie 1.5 meV per spin above this order, with the structure held.", "In the model this order is stable against every small turn, so no spiral, canting or other order lies lower.", "The remaining notes are on the crystal's structure and ground state.", "The lowest calculated mixture of competing phases rests on the fitted energy of W, with which that metal's compounds are usually off by 0.1 eV for each of its atoms, and seldom by over 0.3. Alloys and other metal-rich compounds of W are left out in r²SCAN+U, and one of them might lower the mixture."]}, "run_times": {"this_property": ["r²SCAN+U single point, 15 runs (spin-polarised): from 13 s to 26 s (both of those: 32 atoms, 24 k-points) on 16 vCPUs (AMD EPYC), summing to 4.2 min.", "r²SCAN+U single point (16 atoms, 45 k-points, spin-polarised): 21 s on 4 vCPUs (AMD EPYC).", "UppASD, classical Heisenberg Monte Carlo temperature scan with the model's ground state and spin waves (4 spins and 20 couplings per cell, supercells of some thousands of spins): 20 s on 16 vCPUs (AMD EPYC).", "Together these used 74 vCPU-minutes."]}}